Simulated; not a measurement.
{"formula": "Tb2Au2In", "space_group": "P4/mbm", "property": "vacancy", "of": {"defect": "Au vacancy", "charge": 0}, "method": {"name": "r²SCAN supercell, relaxed in a fixed cell", "program": "our DFT code", "known_error": "In 25 pure metals the vacancy's energy was 0.3 eV from the measured one on average and up to 1.1 eV off; no alloy or metallic compound was checked, and of magnetic compounds only two oxides, whose O vacancies were 0.3 and 0.9 eV too high."}, "notes": ["It is in a supercell of 60 atoms that repeats every 11.2 Å.", "Its cell was run without spin, so no moment was looked for.", "The 4f electrons of Tb are held in the core, so their moments are left out, and their number can't change beside a vacancy.", "In the compound the chemical potential of Au is at most its element's, and wherever it is lower, the vacancy costs less by as much.", "The values leave out spin–orbit coupling.", "The remaining notes are on the crystal's structure and ground state.", "Tb is calculated as trivalent, with its 4f electrons held in the core, so their moment and levels are left out. Its PAW file is pslibrary's, regenerated with an added f projector that was set by agreement with VASP.", "The ground state's values with spin–orbit coupling are our DFT code's without it, plus the changes that VASP finds in r²SCAN, since our DFT code can't add it with our PAW files that hold 4f electrons in the core."], "values": {"formation_energy_with_its_atom_put_in_its_element_eV": 1.85, "the_same_with_no_atom_moved_eV": 1.93, "element_as": "fcc Au (space group Fm-3m)", "change_of_net_moment_without_4f_moments_muB": null}, "structure": {"cell": {"a": 7.932, "c": 3.724}, "sites": [["Tb", "4g", 0.17, 0.67, 0], ["Au", "4h", 0.3718, 0.8718, 0.5], ["In", "2b", 0, 0, 0.5]], "relaxed_in": "r²SCAN", "starting_structure": "a calculated one from the Materials Project"}, "ground_state": {"method": "r²SCAN", "program": "our DFT code", "energy_above_hull_meV_per_atom": 0, "magnetic_order_without_4f_moments": "none"}, "notes_on_the_results": {"notes": ["Relaxing moves the nearest atoms: 1 Au by 0.14 Å inwards; 6 Tb by 0.04 Å inwards on average; 2 In by 0.01 Å outwards.", "A learned potential (PET-OMat) gave DFT its first guess, and found no other low minimum by pushing the atoms around this vacancy."]}, "run_times": {"this_property": ["The learned potential PET-OMat, relaxations of a supercell with a vacancy (59 atoms, 1 defect position): 30 s on 16 vCPUs (AMD EPYC).", "Our DFT code, r²SCAN relaxation in a fixed cell, 2 runs (16 k-points): 38 s (60 atoms, 3 steps) and 57 s (59 atoms, 4 steps) on 16 vCPUs (AMD EPYC).", "Our DFT code, r²SCAN single point, 2 runs (10 atoms): 9 s (96 k-points) and 25 s (750 k-points) on 4 vCPUs (AMD EPYC).", "Our DFT code, r²SCAN single point, 2 runs (59 atoms): 42 s (16 k-points) and 3.1 min (5×5×5 k-mesh) on 16 vCPUs (AMD EPYC).", "Together these used 97 vCPU-minutes.", "Its runs, timed or not, include those on the perfect crystal, but not any shared ones behind its element's energy."]}}